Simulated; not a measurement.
{"material": "amorphous Hf₆₆Zr₃₄ oxide", "nominal_atomic_percent": {"Hf": 22.0, "O": 66.67, "Zr": 11.33}, "how_its_cells_were_made": "The learned potential PET-MAD-S 1.6 cooled 6 melts of about 100 atoms (starting temperature 4300 to 4500 K) at 95 to 290 K/ps, with its pressure corrected to DFT's, to 45% of their starting temperature, and then to 300 K in a few ps. VASP, in r²SCAN+rVV10 without spin, then relaxed each glass's atoms and volume at 0 K. Springs kept the hot anions from pairing. So fast a quench leaves more disorder than a real glass has, and the composition may really crystallise or unmix.", "cell": "Number 2 of 6. One cell's values scatter about the glass's.", "atoms_in_the_cell": {"Hf": 22, "O": 68, "Zr": 12}, "structure": {"method": "A learned potential's quench, last relaxed in r²SCAN+rVV10 by our DFT code.", "cubic_cell_side_angstrom": 10.834, "positions_angstrom": {"Hf": [[1.76, 1.71, 4.99], [1.18, 9.6, 3.67], [9.81, 8.77, 8.85], [7.51, 3.92, 9.81], [2.09, 2.38, 0.97], [9.82, 1.6, 3.06], [10.36, 4.07, 5.99], [1.37, 1.42, 8.38], [4.27, 6.52, 6.55], [5.89, 8.41, 1.08], [2.15, 9.31, 7.15], [7.6, 3.65, 3.37], [10.16, 7.45, 5.22], [1.09, 7.62, 1.15], [4.74, 10.06, 3.94], [4.04, 3.47, 9.06], [8.34, 9.54, 2.77], [8.51, 1.13, 8.73], [3.37, 6.46, 3.46], [5.09, 5.04, 1.0], [10.71, 10.8, 0.22], [0.22, 4.8, 2.67]], "O": [[3.48, 1.58, 8.54], [7.54, 1.92, 10.45], [2.55, 2.27, 2.98], [9.51, 10.77, 1.8], [5.79, 10.74, 5.58], [5.19, 1.01, 3.12], [0.9, 3.94, 0.94], [6.47, 9.04, 3.6], [5.74, 7.59, 7.66], [0.44, 3.18, 4.21], [7.81, 1.71, 2.6], [8.28, 3.02, 8.03], [4.77, 6.89, 0.02], [3.43, 4.72, 10.69], [7.77, 7.77, 1.9], [6.59, 0.3, 8.0], [0.76, 2.48, 6.68], [0.82, 9.86, 8.53], [5.49, 2.89, 7.54], [1.27, 9.8, 1.55], [6.09, 3.4, 4.79], [6.92, 5.17, 8.33], [10.83, 5.66, 4.66], [4.27, 9.45, 2.03], [1.2, 6.29, 10.2], [4.48, 7.84, 4.85], [3.88, 5.22, 8.12], [7.08, 5.39, 0.5], [5.99, 3.36, 2.09], [8.74, 5.42, 6.38], [8.56, 10.77, 4.35], [3.74, 2.16, 5.44], [4.06, 1.4, 0.73], [10.22, 6.36, 1.61], [10.15, 8.59, 3.5], [0.32, 0.54, 4.2], [8.64, 3.15, 5.19], [2.57, 8.32, 10.71], [2.22, 8.06, 2.99], [0.36, 1.56, 1.53], [1.8, 0.66, 10.48], [2.83, 10.56, 4.37], [9.43, 3.59, 2.49], [5.56, 3.57, 10.35], [5.27, 6.76, 2.5], [3.17, 5.56, 5.19], [8.1, 8.0, 5.38], [0.14, 4.74, 7.79], [4.95, 9.71, 10.41], [6.89, 10.28, 1.37], [1.84, 5.92, 2.2], [9.03, 6.91, 9.19], [10.44, 1.6, 9.42], [10.12, 7.79, 7.12], [7.92, 8.92, 7.85], [6.15, 5.86, 5.87], [4.13, 9.89, 7.68], [1.11, 8.61, 5.5], [9.16, 0.3, 7.03], [7.04, 8.15, 10.27], [2.89, 7.53, 7.78], [7.74, 5.61, 3.54], [9.29, 4.62, 10.42], [9.05, 10.37, 9.85], [10.41, 8.55, 0.02], [1.89, 3.13, 9.47], [3.97, 4.61, 2.68], [2.15, 0.44, 6.69]], "Zr": [[0.33, 4.54, 9.72], [7.75, 10.19, 6.06], [3.25, 10.22, 0.46], [6.58, 7.03, 4.17], [7.07, 3.93, 6.54], [5.98, 9.25, 8.74], [7.79, 6.83, 7.49], [3.16, 6.58, 9.67], [4.46, 2.85, 3.62], [6.28, 1.36, 1.23], [4.66, 1.01, 7.0], [8.61, 6.68, 0.34]]}}, "density": {"method": "The volume that VASP's r²SCAN+rVV10 gave after the learned potential's quench.", "known_error": "It was 4% from the measured density (root mean square) in 45 oxide glasses and dense films.", "g_per_cm3": 7.98}, "thermal_conductivity": {"method": "Calculated by the harmonic theory of Allen and Feldman, in r²SCAN+rVV10 without spin, by our plane-wave PAW DFT code. That relaxed the cell's atoms again at its volume, to 0.003 eV/Å, and found its force constants by perturbation theory, at 500 eV and Γ. They were interpolated to 4×4×4 wavevectors, with the long-ranged forces of the Born charges. A mode's diffusivity sums its couplings to the others by the heat flux, and we gave that sum's delta function a Gaussian's standard deviation of 1.1 meV, which is four spacings of the lower half of the modes. The modes have Bose–Einstein statistics, and the structure is frozen at every temperature. Anharmonicity, the long free paths of sound waves, any electrons' heat and a film's interfaces are left out.", "known_error": "It usually reads low, and it failed its check on films. For about 55 bulk oxide glasses at room temperature, it gave a median 0.8 of the measured value, and 0.65 to 1.1 for eight in ten. About a quarter of those were measured as diffusivities, which we multiplied by our own heat capacities. For 19 oxide and nitride films the median was 0.8 too, but that range was 0.5 to 1.6, and it predicted the changes between one laboratory's films no better than assuming none. In–Zn and In–Ga–Zn oxides read 0.45 to 0.75, and no oxide of Hf or Zr could be checked. Other temperatures are nearly unchecked, and the cold values can be much lower still, as Si₃N₄'s was at 100 K.", "at_300_k_w_per_m_k": 0.905, "along_x_y_and_z_at_300_k_w_per_m_k": [0.886, 0.885, 0.944], "by_temperature_w_per_m_k": {"100 K": 0.441, "150 K": 0.616, "200 K": 0.745, "250 K": 0.839, "300 K": 0.905, "400 K": 0.988, "500 K": 1.03, "600 K": 1.06}}, "dielectric_response": {"method": "Perturbation theory in r²SCAN+rVV10 by our DFT code, on a shifted 2×2×2 mesh, with the ions' part from the harmonic modes at Γ. One soft mode can dominate that part in a cell.", "known_error": "These weren't themselves checked against measurements. In 356 oxide cells both constants were a median 2% above those of a method in VASP, whose static constant erred by about 25% against measured oxides. That one was 1.6 to 1.8 times too high for five of nine films with much La or Zr, and only 0.4 to 0.6 of the four highest measured constants, those of Nb₂O₅, SrTa₂O₆, LaLuO₃ and a bismuth borate.", "electronic_dielectric_constant": 4.5, "static_dielectric_constant": 22.4, "mean_born_charges_e": {"Hf": 5.07, "O": -2.55, "Zr": 5.15}}, "notes_on_the_results": {"remarks": ["1 of the 6 melts showed Bragg peaks at first, and ended amorphous only when cooled again, faster."]}, "run_times": ["r²SCAN+rVV10 relaxation, perturbation theory with a field and Allen–Feldman sums in our DFT code (102 atoms): 863 s on 16 vCPUs (AMD EPYC)."]}